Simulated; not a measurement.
{"step": "SiHBr2* → SiHBr* + Br*", "face": "TaSi₂(10-12)", "about": "Part of a network of reactions for the thermal atomic layer deposition of TaSi2 on itself. The slab was cut from the crystal at rev-vdW-DF2's lattice (a = 4.800, c = 6.586 Å), and is 7.6 Å thick, with its lowest 52% of atoms held and Si outermost. In rev-vdW-DF2 it had the lowest surface energy of 24 endings of 6 low-index faces that aren't polar, each in its smallest cell, at chemical potentials midway between those of the film's equilibria with its two neighbouring solids. In rev-vdW-DF2's tests of this slab with Cl, CO and an adatom, a finer k-mesh than the energies' moved an energy of adsorption by up to 0.009 eV (0.6%), a wider cell (where the site was the same) by 0.01 eV (0.7%), and more held layers by 0.06 eV (3.8%), where the percentages are of those energies' mean size.", "method": "Plane-wave PAW DFT in our DFT code. rev-vdW-DF2 made the structures and vibrations, from starts that learned potentials proposed, and r²SCAN+rVV10, optB88-vdW and RPBE are single points on those structures. optB88-vdW is close kin to rev-vdW-DF2, so their agreement shows little, and RPBE has no dispersion, so it binds large fragments too weakly. A star marks what is adsorbed. Each fragment is alone in its cell on a clean face, where a film that grows is crowded and rough. Energies are electronic, with no zero-point energy unless they say so. The slab is Ta27Si60, with its lowest 45 atoms held, in a cell of 1.53 nm² by 25 Å, with a dipole correction. Its k-mesh is 2×2 shifted for structures and 3×3 shifted for energies, which are extrapolated from a Gaussian smearing of 0.2 eV. Each energy had a search for lower electronic states. rev-vdW-DF2's also tested for a magnet, and the other methods have spin only where it found one. Wavenumbers are with the slab held still, so by the reduced mass the stretch of a bond to one of its atoms is too low, by up to about half where that atom is much the lighter. Reactants and products are each at their lowest found, and apart, from runs that aren't among those timed here. Atoms count as bonded within 1.22 times the sum of their covalent radii plus 0.1 Å, and hollows of different stacking aren't told apart.", "search": "The learned potential PET-MAD began 18 scans and 40 guesses with the bonds half made, and refined the lowest, which it also tried at 24 other places. Another learned potential climbed from 32 copies of the lowest tops. DFT tried 4 of the lowest paths, and a lower one may exist. Moves between sites and conformers are taken to be faster than the step. One calculator jumped between all these structures, which is the likely cause of any warning on its trajectory's energy.", "known_errors": ["Against 15 barriers of small molecules on Ru, Rh, Ir and NiAl, derived from measurements (three are those of functionals that match molecular beams, one of them RPBE), the mean absolute error was 0.41 eV (46% of the mean size) in rev-vdW-DF2, 0.50 (55%) in r²SCAN+rVV10, 0.35 (39%) in optB88-vdW and 0.16 (18%) in RPBE. On average rev-vdW-DF2 put the 7 from the gas 0.56 eV (77%) too low, the 5 splittings on the surface 0.29 eV (31%) too low and the 3 recombinations 0.28 eV (22%) too high. In rev-vdW-DF2, 29 differences between them of over 0.2 eV (0.87 on average) were 58% off, and 86% had the right sign. So rev-vdW-DF2 missed our pass mark (0.2 eV and 25%, with differences under 50% off and 85% right in sign). RPBE met it. Trends between faces are barely tested. No measured case had a halogen, a precursor or a large ligand, or was on Mo or a silicide.", "A random 162 steps were searched again on PET-MAD alone, about three times as hard and from another seed. In rev-vdW-DF2 its top was over 0.1 eV lower (about 14% of a typical barrier) in 24, and that much higher in 11. Only 10 of the lower ones were converged saddles that lead to the products, and those were at most 0.5 eV lower.", "As a test of the program alone, VASP made r²SCAN+rVV10 single points on the same structures for 1099 steps of smaller fragments without spin. Its barriers differed from our DFT code's by a mean 0.004 eV (0.6% of their mean size), and by at most 0.03."], "outcome": "In DFT a rough band between a minimum of the reactants and one of the products showed no saddle above both, so the top is the highest minimum on it.", "top_above_the_reactants_eV": {"rev-vdW-DF2": 0.03, "r²SCAN+rVV10": 0.1, "optB88-vdW": 0.15, "RPBE": 0.17, "range": "0.14 eV, 124% of their mean size (0.12 eV without RPBE)"}, "reaction_energy_eV": {"rev-vdW-DF2": -0.78, "r²SCAN+rVV10": -0.81, "optB88-vdW": -0.72, "RPBE": -0.6, "range": "0.21 eV, 29% of their mean size (0.09 eV without RPBE)", "signs": "agree"}, "rates": {"about": "By transition-state theory, at kT/h over the highest in free energy of the top and the two sides, with no tunnelling, diffusion or count of equivalent paths. Where two fragments meet, a constant is per site, and is to be multiplied by both coverages. The adsorbate's atoms vibrate harmonically on a rigid slab, with imaginary modes and those under 50 cm⁻¹ raised to that, which understates the entropy of what is loosely bound.", "°C": [200, 300, 400], "forward": {"rev-vdW-DF2_zero_point_change_to_the_top_eV": -0.01, "rev-vdW-DF2_prefactor_over_the_top_at_300_°C_per_s": "1.7e+13", "log10_rate_constant_per_s": {"rev-vdW-DF2": [12.9, 13.1, 13.1], "r²SCAN+rVV10": [12.2, 12.5, 12.7], "optB88-vdW": [11.6, 12.0, 12.3], "RPBE": [11.4, 11.8, 12.1], "range": [1.5, 1.3, 1.0], "range_without_RPBE": [1.3, 1.1, 0.8]}}, "backward": {"rev-vdW-DF2_zero_point_change_to_the_top_eV": 0.0, "rev-vdW-DF2_prefactor_over_the_top_at_300_°C_per_s": "2.4e+13", "log10_rate_constant_per_s": {"rev-vdW-DF2": [4.7, 6.3, 7.4], "r²SCAN+rVV10": [3.6, 5.4, 6.7], "optB88-vdW": [4.0, 5.7, 6.9], "RPBE": [5.0, 6.6, 7.7], "range": [1.4, 1.2, 1.0], "range_without_RPBE": [1.1, 0.9, 0.7]}}}, "in_rev-vdW-DF2": {"apart": {"SiHBr2*": "Si to 1 Si and 1 Ta; H to 1 Ta", "Br*": "Br to 1 Si and 1 Ta", "SiHBr*": "Si to 1 Si and 2 Ta; H to 1 Ta"}, "along_the_path": {"before": {"eV_against_the_top_on_the_structures_mesh": 0.0, "parting_Br1–Si2_Å": 2.55, "bonded": "Br to 1 Si; Si to 1 Si and 2 Ta; H to 1 Ta"}, "top": {"eV_against_the_top_on_the_structures_mesh": 0.0, "parting_Br1–Si2_Å": 2.55, "bonded": "Br to 1 Si; Si to 1 Si and 2 Ta; H to 1 Ta"}, "after": {"eV_against_the_top_on_the_structures_mesh": -0.65, "parting_Br1–Si2_Å": 4.36, "bonded": "Br to 1 Si and 1 Ta; Si to 2 Si and 2 Ta; H to 1 Ta"}}, "at_the_top": {"bonds_to_the_slab_Å": {"Br1–Si(s)": [2.53], "Si2–Ta(s)": [2.55, 2.72], "Si2–Si(s)": [2.65], "H3–Ta(s)": [1.93]}, "own_bonds_Å": {"Br1–Si2": 2.55, "Si2–H3": 1.64, "Si2–Br4": 2.27}, "bader_charge_e": -0.67, "bader_charges_e": {"Br1": -0.52, "Si2": 1.07, "H3": -0.61, "Br4": -0.62}, "work_function_eV": {"clean": 4.94, "with_it": 4.96}, "d_band_centre_of_the_bonded_atoms_when_clean_eV": 0.59, "largest_move_of_a_slab_atom_Å": 0.17, "wavenumbers_cm-1": "11 42 52 76 103 132 188 227 425 563 1346 1362", "structure_Å": "Br1 0.00 0.00 2.05; Si2 1.01 1.90 0.69; H3 2.35 0.95 0.75; Br4 1.45 3.24 2.46; Si(s) 0.25 -0.38 -0.43; Ta(s) -0.27 2.04 -1.51; Ta(s) 2.74 0.88 -1.14"}}, "notes": ["Another path has a saddle in rev-vdW-DF2, at +0.01 eV from this top."], "notes_on_the_results": {"doubts": ["SiHBr* moves an atom of the slab by 1.15 Å, so it doesn't simply lie on the face as that was cut."]}, "run_times": ["a search for a fragment's poses with the learned potential PET-MAD (91 atoms): 555 s on 16 vCPUs (AMD EPYC).", "a search for a step's saddles with the learned potential PET-MAD (91 atoms): 1,418 s on 16 vCPUs (AMD EPYC).", "rev-vdW-DF2 search for a saddle and its ends in our DFT code, with the learned potential PET-MAD choosing the steps, 2 runs (91 atoms): 868 to 3,262 s each on 16 vCPUs (AMD EPYC).", "rev-vdW-DF2 relaxation of a slab in our DFT code (87 atoms): 36 s on 16 vCPUs (AMD EPYC).", "rev-vdW-DF2 single point on a slab in our DFT code, with a search for lower electronic states, 3 runs (87 to 91 atoms): 24 to 339 s each on 16 vCPUs (AMD EPYC).", "r²SCAN+rVV10 single point on a slab in our DFT code, with a search for lower electronic states, 2 runs (87 to 91 atoms): 135 to 253 s each on 16 vCPUs (AMD EPYC).", "optB88-vdW single point on a slab in our DFT code, with a search for lower electronic states, 2 runs (87 to 91 atoms): 43 to 67 s each on 16 vCPUs (AMD EPYC).", "RPBE single point on a slab in our DFT code, with a search for lower electronic states, 2 runs (87 to 91 atoms): 48 to 80 s each on 16 vCPUs (AMD EPYC).", "searches for saddles and their ends with a learned potential, and not DFT (91 atoms): 13 s on one shared H100.", "rev-vdW-DF2 force constants of an adsorbate by finite differences in our DFT code (91 atoms): 570 s on 16 vCPUs (AMD EPYC)."]}